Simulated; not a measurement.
{"formula": "MgFeSi2O6", "space_group": "C2/c", "property": "band gap and magnetic moments under pressure", "method": {"name": "r²SCAN+U (U = 2.5 eV on Fe), from cells of slightly less and more volume with the shape and atoms relaxed, at 0 K", "program": "dft", "known_error": "In our tests of r²SCAN on nine mostly stiff crystals without moments, the gap's dE/d ln V was on average 1.0 eV from the measured one and its dE/dP 7 meV per GPa, though a soft crystal's error per GPa can be many times that, and those tests say nothing of a magnet's slopes."}, "notes": ["The remaining notes are on the crystal's structure and ground state.", "In our tests on oxides, the gap in r²SCAN with a U missed measured ones by 0.5 eV on average, and was about as often too wide as too narrow.", "r²SCAN+U can choose the wrong magnetic order, or give one to a crystal that really has none."], "caution": "Some of these results are doubtful; see the notes after them.", "values": {"gap_slope_with_pressure_meV_per_GPa": -7.3, "gap_slope_with_log_volume_eV": 0.88, "least_direct_gap_slope_with_log_volume_eV": 0.84, "log_moment_slope_with_log_volume": 0.01, "hydrostatic_bulk_modulus_GPa": 120}, "structure": {"cell": {"a": 10.073, "b": 8.881, "c": 5.358, "beta": 112.02}, "sites": [["Mg", "4e", 0, 0.2385, 0.25], ["Fe", "4e", 0, 0.5969, 0.25], ["Si", "8f", 0.2063, 0.0883, 0.6959], ["O", "8f", 0.1184, 0.2418, 0.6494], ["O", "8f", 0.121, 0.404, 0.1765], ["O", "8f", 0.1523, 0.0288, 0.3779]], "relaxed_in": "r²SCAN+U (U = 2.5 eV on Fe)", "starting_structure": "a calculated one from the Alexandria database"}, "ground_state": {"method": "r²SCAN+U", "program": "dft", "energy_above_hull_meV_per_atom": 32, "band_gap_eV": 2.95, "magnetic_order": "antiferromagnetic"}, "notes_on_the_results": {"notes": ["With 2% less and more volume (steps of 0.02 in ln V), and the shape and atoms relaxed, in the same magnetic order, the pressure changes by +2.56 and −2.23 GPa, which is a bulk modulus of 120 GPa. Each 1% of volume changes a by 0.27%, b by 0.47% and c by 0.32%, and the angles too.", "The r²SCAN+U gap changes by −15 meV when squeezed and by +20 meV when stretched, so dE/d ln V is 0.88 eV and dE/dP is −7.3 meV per GPa.", "The least direct gap changes by −14 meV when squeezed and by +19 meV when stretched, so its dE/d ln V is 0.84 eV and its dE/dP is −7.0 meV per GPa.", "The integral of the spin density's size, which is 0.40 μB per atom, changes by −0.03% when squeezed and by +0.03% when stretched, so d ln m/d ln V is 0.01.", "A slope of under 1 eV in the volume is within the method's error, so even its sign is unsure.", "The remaining notes are on the crystal's structure and ground state.", "The crystal lies 32 meV per atom above another structure of this formula, one from the Materials Project in space group Pbca."]}, "run_times": {"this_property": ["r²SCAN+U relaxation in a fixed cell, 7 runs (40 atoms, 96 k-points, spin-polarised): from 58 s (2 steps) to 1.8 min (6 steps) on 16 vCPUs (AMD EPYC), summing to 9.5 min.", "r²SCAN+U single point with band energies, 3 runs (40 atoms, 96 k-points, bands at 57 k-points, spin-polarised): 56 to 60 s each on 16 vCPUs (AMD EPYC), summing to 2.9 min.", "Together these used 3.3 vCPU-hours."]}}